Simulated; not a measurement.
{"formula": "Y4Mg3Al", "space_group": "R-3m", "property": "relaxed structure and formation energy", "method": {"name": "r²SCAN", "program": "dft", "known_error": "On alloys and other crystals with few anions or none in our tests, it missed measured formation enthalpies by 0.05 eV per atom and volumes by 1.5% on average. Its competing phases and elements may have used one too. Put on one zero, their energies agreed within 0.13 meV per atom in nine of ten, but about one magnetic run in fifty ended in another state."}, "notes": ["A learned potential took the relaxation's first steps, and DFT finished it. No distortion of lower symmetry was looked for, except any that an order of spins or orbitals brings, so the crystal may be unstable against one.", "The hull is built from a list of measured and predicted phases of these elements, in the same method. Most of those were relaxed by a learned potential and then loosely by DFT, which in a few left the potential's cell as it was.", "In our tests the cohesive energies of 22 transition metals missed by 0.4 eV per atom on average, and a compound carries its elements' errors in proportion.", "The states at the Fermi level are averaged over about 0.1 eV.", "A label such as Y1 counts that element's sites, in the structure's order.", "The formation energy is relative to hcp Y (ferromagnetic in r²SCAN, unlike the real metal; the moments lower it by about 40 meV per atom), hcp Mg and fcc Al.", "Our list of phases has no other structure of this formula, so none was compared."], "structure": {"cell": {"a": 5.306, "c": 26.021}, "sites": [["Y", "6c", 0, 0, 0.1285], ["Y", "6c", 0, 0, 0.3788], ["Mg", "3a", 0, 0, 0], ["Mg", "6c", 0, 0, 0.2535], ["Al", "3b", 0, 0, 0.5]], "relaxed_in": "r²SCAN", "before_relaxation": {"source": "a calculated one from the Alexandria database", "space_group": "R-3m", "cell": {"a": 5.297, "c": 25.969}, "sites": [["Y", "6c", 0, 0, 0.1282], ["Y", "6c", 0, 0, 0.3785], ["Mg", "3a", 0, 0, 0], ["Mg", "6c", 0, 0, 0.2532], ["Al", "3b", 0, 0, 0.5]]}}, "values": {"formation_energy_eV_per_atom": -0.212, "energy_above_hull_meV_per_atom": 3, "cohesive_energy_eV_per_atom": 3.36, "band_gap_eV": 0.0, "states_at_fermi_level_per_eV_per_atom": 0.85, "unenhanced_sommerfeld_coefficient_mJ_per_K2_per_mol_of_atoms": 1.99, "density_g_per_cm3": 3.58, "volume_Å3_per_atom": 26.43, "magnetic_order": "none", "dimensions_of_bonding": 3, "is_polar": false, "nearest_neighbours_Å": {"Y–Al": 3.16, "Y–Mg": 3.19}, "neighbours": {"Y1": "3 Al at 3.22 Å, 5 Mg (1 at 3.25, 3 at 3.31 and 1 at 3.34 Å) and 6 Y (3 at 3.65 and 3 at 3.75 Å)", "Y2": "1 Al at 3.16 Å, 7 Mg (3 at 3.19, 1 at 3.26 and 3 at 3.28 Å) and 3 Y at 3.75 Å", "Mg1": "8 Y (6 at 3.28 and 2 at 3.34 Å) and 6 Mg at 3.70 Å", "Mg2": "8 Y at 3.19 to 3.31 Å and 3 Mg at 3.70 Å", "Al": "8 Y (2 at 3.16 and 6 at 3.22 Å) [cube]"}, "shortest_distances_of_other_pairs_Å": {"Mg–Al": 3.81}, "lowest_mixture_of_other_formulas": [{"formula": "YMg", "space_group": "Pm-3m", "share_of_atoms": 0.5, "formation_energy_eV_per_atom": -0.112, "structure_is_from": "the Materials Project"}, {"formula": "Y2MgAl", "space_group": "Fm-3m", "share_of_atoms": 0.5, "formation_energy_eV_per_atom": -0.319, "structure_is_from": "the Materials Project"}], "energy_above_that_mixture_meV_per_atom": 3}, "notes_on_the_results": {"notes": ["The relaxed crystal is itself among the listed phases, one from Alexandria.", "No lower state came from starting with parallel or opposed spins."]}, "run_times": {"relaxation_and_ground_state": ["The learned potential PET-MAD, first guess at the structure, which DFT may not use (8 atoms): 13 s on 4 vCPUs (AMD EPYC).", "r²SCAN single point, 9 runs (8 atoms): from 9 s (196 k-points, light settings) to 26 s (196 k-points, spin-polarised, light settings) on 4 vCPUs (AMD EPYC), summing to 2.6 min.", "r²SCAN single point, 2 runs (16 atoms, 98 k-points, spin-polarised, light settings): 8 to 11 s each on 16 vCPUs (AMD EPYC).", "r²SCAN relaxation (8 atoms, 196 k-points, 4 steps): 7 s on 16 vCPUs (AMD EPYC).", "r²SCAN single point with band energies (8 atoms, 256 k-points, bands at 150 k-points): 10 s on 16 vCPUs (AMD EPYC).", "Together these used 21 vCPU-minutes."]}}